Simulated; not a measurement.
{"formula": "Zn2TiON2", "space_group": "Cmc2_1", "property": "second-order optical susceptibility", "method": {"name": "r²SCAN perturbation theory to third order, for the electrons at low frequency with the ions held", "program": "The DFT code, with our own scripts for the figures over directions", "known_error": "In our tests on 17 crystals with gaps over 1.5 eV in r²SCAN, a main entry was typically 15% from the one measured with infrared light and at worst 3 times it, in NaNO₂, and small entries were far rougher."}, "notes": ["The response has local fields but no excitons, and keeps r²SCAN's own gap, which is about 2.3 eV on its k-mesh, though a mesh can miss the band edges.", "d is half of χ⁽²⁾, in Voigt's notation with x, y and z along a, b and c. Symmetry, and Kleinman's at low frequency, gives the entries that aren't listed, and all change sign in the inverted crystal.", "A powder's d is Kurtz and Perry's root mean square over orientations, which ignores phase matching. The largest d is a size, without its sign.", "Miller's ratio is the powder's d over the cube of the mean linear susceptibility.", "r²SCAN can make the gap of an oxide of Zn far too narrow and the electrons' response too large, as in our tests it made ZnO's d₃₃ three times what Zu et al. (arXiv:2304.14532) measured.", "The remaining notes are on the crystal's structure and ground state.", "The gap in r²SCAN is typically 20 to 30% too narrow, by our tests."], "values": {"powder_d_pm_per_V": 9.33, "largest_d_with_pump_and_harmonic_polarised_alike_pm_per_V": 19.4, "light_polarised_for_that_d": "along c", "d_pm_per_V": {"d33": 19.4, "d31": -10.3, "d32": -2.22}, "refractive_indices_for_light_polarised": {"along a": 2.599, "along b": 2.339, "along c": 2.318}, "miller_ratio_pm_per_V": 0.081}, "structure": {"cell": {"a": 9.656, "b": 5.635, "c": 5.343}, "sites": [["Zn", "8b", 0.1786, 0.1464, 0], ["Ti", "4a", 0, 0.3331, 0.4812], ["O", "4a", 0, 0.3497, 0.8424], ["N", "8b", 0.1566, 0.1797, 0.3675]], "relaxed_in": "r²SCAN", "starting_structure": "a calculated one, made by putting other elements into a structure from the Materials Project or the Crystallography Open Database and relaxing it with the learned potential PET-OMat"}, "ground_state": {"method": "r²SCAN", "program": "dft", "energy_above_hull_meV_per_atom": 18, "magnetic_order": "none"}, "run_times": {"this_property": ["r²SCAN DFPT Raman tensors and χ⁽²⁾ with their ground state (12 atoms, 80 k-points, further k-points of its own for the field's response): 31 s on 16 vCPUs (AMD EPYC)."]}}